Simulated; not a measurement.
{"formula": "CuTi4S8", "space_group": "R-3m", "property": "electric field gradients and quadrupole couplings", "method": {"name": "r²SCAN", "program": "dft", "known_error": "In our tests on 74 crystals, 83 quadrupole couplings of various elements lay typically 10% from the measured ones, and within 25% four times in five, though small ones can be far off."}, "notes": ["The gradients are for atoms at rest. Vzz is the tensor's principal value of largest size. A coupling is the size of eQVzz/h, for the isotope's tabulated quadrupole moment Q (Stone, IAEA, INDC(NDS)-0833, 2021). A site's number counts its element's sites in the structure's order."], "structure": {"cell": {"a": 6.836, "c": 17.998}, "sites": [["Cu", "3a", 0, 0, 0], ["Ti", "3b", 0, 0, 0.5], ["Ti", "9d", 0.5, 0, 0.5], ["S", "6c", 0, 0, 0.2449], ["S", "18h", 0.166, 0.834, 0.0871]], "relaxed_in": "r²SCAN", "starting_structure": "a calculated one from the Alexandria database"}, "values": {"sites": {"Cu": {"Vzz_1e21_V_per_m2": -2.64, "asymmetry": 0.0, "Vzz_axis": "along c", "isotope": "63Cu", "quadrupole_coupling_size_MHz": 14.0, "highest_NQR_line_MHz": 7.02}, "Ti1": {"Vzz_1e21_V_per_m2": -1.72, "asymmetry": 0.0, "isotope": "49Ti", "quadrupole_coupling_size_MHz": 10.3, "highest_NQR_line_MHz": 2.21}, "Ti2": {"Vzz_1e21_V_per_m2": -2.05, "asymmetry": 0.36, "isotope": "49Ti", "quadrupole_coupling_size_MHz": 12.2, "highest_NQR_line_MHz": 2.59}, "S1": {"Vzz_1e21_V_per_m2": -1.51, "asymmetry": 0.0, "isotope": "33S", "quadrupole_coupling_size_MHz": 2.54, "highest_NQR_line_MHz": 1.27}, "S2": {"Vzz_1e21_V_per_m2": 2.68, "asymmetry": 0.55, "isotope": "33S", "quadrupole_coupling_size_MHz": 4.51, "highest_NQR_line_MHz": 2.36}}}, "ground_state": {"method": "r²SCAN", "program": "dft", "energy_above_hull_meV_per_atom": 71, "magnetic_order": "none"}, "notes_on_the_results": {"notes": ["By Löwdin's projections, Cu's d orbitals hold 9.76 electrons, and dxy + dx²−y² − (dxz + dyz)/2 − dz² is −0.06, with z along the axis of Vzz. These counts move charge from anions to cations, so they compare only between sites with like neighbours, and to about 0.03 electron. A positive imbalance makes Vzz more positive, but uneven p orbitals, which aren't counted, often outweigh it.", "At Ti1, Ti2, S1 and S2, a coarser mesh of k-points may change the gradient by up to a quarter, or by 0.04 × 10²¹ V/m² where it is small.", "The remaining notes are on the crystal's structure and ground state.", "The crystal lies 71 meV per atom above another structure of this formula, one built by analogy with a form of CuZr₄S₈, in space group F-43m."]}, "run_times": {"this_property": ["r²SCAN single point with electric field gradients (13 atoms, 800 k-points): 8 s on 16 vCPUs (AMD EPYC).", "r²SCAN single point with electric field gradients (13 atoms, 432 k-points): 40 s on 4 vCPUs (Intel Xeon).", "r²SCAN single point (13 atoms, 432 k-points): 47 s on 4 vCPUs (Intel Xeon).", "Together these used 7.9 vCPU-minutes."]}}